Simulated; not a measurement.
{"step": "Si• + HF → Si–F + H", "site": "a dangling bond on Si, backed by two C and one N", "place": "0.6 Å into the 4H-SiC from interface 1, 4H-SiC(11-20) under nitrided SiO₂", "stack": "nitrided SiO₂ on 4H-SiC(11-20)", "series": ["a molecule that passivates one dangling bond and frees an H atom (at H162, a dangling bond on Si, backed by two C and one N) in a stack of nitrided SiO₂ on 4H-SiC(11-20), by the molecule", "the step X• + HF → X–F + H (X is the site's own atom), at the dangling bonds in a stack of nitrided SiO₂ on 4H-SiC(11-20)"], "model": "The clean cell has 251 atoms and is 10.7 × 10.1 Å in the plane. It repeats 15 Å of 4H-SiC and 12 Å of amorphous SiO₂, with no vacuum. In the plane the 4H-SiC has r²SCAN's lattice constant (a = 3.078 Å). The film is one small, fully bonded network of about 2.3 g/cm³, which stands in for the glass. Each face has seven Si–O and one C–Si bonds to the film, with six threefold N atoms in place of C. The cell is one of 48 networks that were annealed by switching bonds under a model of springs, with four H atoms on chosen sorts of site. The learned potential PET-MAD relaxed the lowest, and r²SCAN chose among eight for a low energy, a clean gap, a small field in the channel and a usual density. The cell was aged until 47 anneals and pushes with PET-MAD proposed nothing that r²SCAN put 0.01 eV lower. r²SCAN then relaxed its atoms and its period. A real interface has many local structures, and this is only one.", "method": "Plane-wave PAW DFT in our DFT code, with waves that fade out about a cutoff of 510 eV and end at 561, the one k-point (¼, ¼, ¼) and 0.01 eV of Gaussian smearing. A model of springs sketched routes for this step, with its possible partners and the sides from which they meet. A learned potential followed those, and proposed 2 routes. The meta-GGA r²SCAN took a single point at each one's top, and relaxed the ends of each, with all atoms free in a fixed lattice. It ran a climbing-image nudged elastic band of five inner images on 1 of them. The screened hybrid HSE06 then relaxed that route's ends and band again. The values in the double range-separated hybrid HISS and the long-range corrected hybrid LC-ωPBE are single points on HSE06's structures. The values in r²SCAN+rVV10 and the GGA RPBE are single points on r²SCAN's structures. The periodic images of each stage's fitted dipole are removed by this study's own model of layered dielectrics. Every functional's start, top and end were solved with a search for lower electronic states. This is one step at one site of one model, and another mechanism can be lower. The energies have no vibrations, tunnelling or temperature.", "known_errors": "Against 10 measured activation energies of H₂'s reaction with dangling bonds and of the H's loss, with zero-point terms, HSE06 was 0.35 eV off on average (16% of their size). That missed our marks, but beat predicting no change between like cases. The others' mean misses were: HISS 0.36 eV (17%), r²SCAN 0.39 eV (18%). At the Si and Ge of a channel, its barriers counted from H₂ in the gas were on average 0.33 eV too low (21%), and its energies to free an H atom 0.48 eV too high (18%). Some of the measured barriers count from H₂ dissolved in the oxide, which could move that first error by 0.1 eV (6%) either way. Those are all in Si, SiGe, SiC or SiO₂, and no other material's, passivant's or step's energy was checked. In 162 cases drawn at random, a wider search from another seed found a top over 0.1 eV lower in r²SCAN for 11, by up to 1.05 eV (65% of its barrier). In 124 cases, VASP's r²SCAN barrier on the same structures differed by 0.01 eV on average (0.9%). A site alone was relaxed once from the clean stack's structure, with no search for lower forms. ", "notes": ["In r²SCAN another route's end, with the products placed otherwise, lies 0.21 eV under this one's, so the barrier from there is that much higher."], "conventions": "The reaction energy is the end's less the start's. Each is this route's own local minimum, with the reactants or the products side by side, and their lowest form can lie well under it. Atoms keep their numbers in the clean stack, but for added ones and the site's own H, which follow those, and z runs across the layers. Each near atom is given in one periodic image, so a bond may cross the cell's edge. An IAO charge is an atom's charge in our DFT code's intrinsic atomic orbitals.", "bonds_in_HSE06": {"broken": ["F252–H253"], "formed": ["Si157–F252"]}, "barrier_eV": {"HSE06": 0.84, "HISS": 0.93, "LC-ωPBE": 0.8, "r²SCAN": 0.73, "r²SCAN+rVV10": 0.73, "RPBE": 0.67}, "reverse_barrier_eV": {"HSE06": 1.14, "HISS": 1.26, "LC-ωPBE": 1.17, "r²SCAN": 1.12, "r²SCAN+rVV10": 1.12, "RPBE": 0.92}, "reaction_energy_eV": {"HSE06": -0.3, "HISS": -0.34, "LC-ωPBE": -0.37, "r²SCAN": -0.39, "r²SCAN+rVV10": -0.39, "RPBE": -0.25}, "eV over the neutral dangling bond alone and HF in the gas": {"start": {"HSE06": 0.11, "HISS": 0.07, "LC-ωPBE": 0.12, "r²SCAN": -0.07, "r²SCAN+rVV10": -0.24, "RPBE": 0.46}, "top": {"HSE06": 0.95, "HISS": 1.0, "LC-ωPBE": 0.92, "r²SCAN": 0.66, "r²SCAN+rVV10": 0.5, "RPBE": 1.13}, "end": {"HSE06": -0.19, "HISS": -0.26, "LC-ωPBE": -0.25, "r²SCAN": -0.46, "r²SCAN+rVV10": -0.62, "RPBE": 0.21}}, "eV over the neutral passivated site alone and a free H atom": {"start": {"HSE06": 0.74, "HISS": 0.84, "LC-ωPBE": 0.89, "r²SCAN": 0.67, "r²SCAN+rVV10": 0.59, "RPBE": 0.77}, "top": {"HSE06": 1.58, "HISS": 1.77, "LC-ωPBE": 1.69, "r²SCAN": 1.4, "r²SCAN+rVV10": 1.33, "RPBE": 1.45}, "end": {"HSE06": 0.44, "HISS": 0.5, "LC-ωPBE": 0.52, "r²SCAN": 0.28, "r²SCAN+rVV10": 0.21, "RPBE": 0.52}}, "reaction_energy_between_the_separated_parts_eV": {"HSE06": -0.63, "HISS": -0.77, "LC-ωPBE": -0.77, "r²SCAN": -0.74, "r²SCAN+rVV10": -0.83, "RPBE": -0.32}, "agreement_of_the_functionals": {"spread_of_the_barrier": "0.26 eV, or 31% of HSE06's barrier", "all_give_the_reaction_energy_one_sign": true}, "paths": {"HSE06": {"distance_along_it_angstrom": [0.0, 0.76, 1.34, 2.24, 2.88, 3.56, 4.31], "uncorrected_energy_eV": [0.0, 0.08, 0.14, 0.84, 0.22, -0.13, -0.3], "lengths_angstrom": {"Si157–F252": [2.85, 3.0, 2.77, 2.04, 1.66, 1.62, 1.6], "F252–H253": [0.94, 0.93, 0.95, 1.22, 1.75, 2.0, 2.2]}}, "r²SCAN": {"distance_along_it_angstrom": [0.0, 0.81, 1.31, 2.25, 2.97, 3.67, 4.38], "uncorrected_energy_eV": [0.0, 0.05, 0.09, 0.74, 0.04, -0.26, -0.39], "lengths_angstrom": {"Si157–F252": [2.88, 3.03, 2.82, 2.09, 1.66, 1.62, 1.6], "F252–H253": [0.94, 0.94, 0.96, 1.24, 1.84, 2.02, 2.21]}}}, "hydrogen's_vibrations_in_r²SCAN": {"moving_atoms_with_all_others_held": ["H253"], "harmonic_modes_per_cm": {"start": [573, 743, 3494], "top": ["572i", 489, 1421], "end": [497, 655, 705]}, "zero_point_energy_to_add_eV": {"barrier": {"H": -0.18, "D": -0.127}, "reverse_barrier": {"H": 0.003, "D": 0.002}, "reaction_energy": {"H": -0.183, "D": -0.13}}}, "rates": {"about": "Estimates as (kT/h) exp(−barrier/kT), with any zero-point term above, and with no entropy or tunnelling. They are for atoms that already lie as at that end, so the supply of a reactant isn't in them. A barrier under 0.15 eV has none, nor has a path with no top between its ends, or an end that is held or that lies over a dip. The isotope ratio is from the harmonic partition functions of the modes above. An error of 0.1 eV is a factor of 18 at 125 °C, and of 6 at 400 °C.", "forward at 125 °C": {"log10_per_second": {"HSE06": 4.6, "HISS": 3.4, "LC-ωPBE": 5.1, "r²SCAN": 6.0, "r²SCAN+rVV10": 6.0, "RPBE": 6.7}, "spread_in_decades": 3.3, "rate_over_that_with_D_for_every_moving_H": 4.9}, "forward at 400 °C": {"log10_per_second": {"HSE06": 8.2, "HISS": 7.5, "LC-ωPBE": 8.5, "r²SCAN": 9.0, "r²SCAN+rVV10": 9.0, "RPBE": 9.5}, "spread_in_decades": 2.0, "rate_over_that_with_D_for_every_moving_H": 2.7}, "reverse at 125 °C": {"log10_per_second": {"HSE06": -1.5, "HISS": -3.1, "LC-ωPBE": -1.9, "r²SCAN": -1.3, "r²SCAN+rVV10": -1.3, "RPBE": 1.2}, "spread_in_decades": 4.3, "rate_over_that_with_D_for_every_moving_H": 1.2}, "reverse at 400 °C": {"log10_per_second": {"HSE06": 4.6, "HISS": 3.7, "LC-ωPBE": 4.4, "r²SCAN": 4.7, "r²SCAN+rVV10": 4.7, "RPBE": 6.2}, "spread_in_decades": 2.5, "rate_over_that_with_D_for_every_moving_H": 1.3}}, "electrons_in_HSE06": {"gap of 4H-SiC, eV": 3.13, "start": {"iao_charges": {"F252": -0.49, "H253": 0.45, "Si157": 0.88}, "hirshfeld_spins": {"Si157": 0.57}, "localised orbitals over the valence edge of 4H-SiC": [{"eV": 1.19, "spin": "up", "filling": 1.0, "largest_shares": {"Si157": 0.47, "C144": 0.09, "C158": 0.07}}, {"eV": 3.6, "spin": "down", "filling": 0.0, "largest_shares": {"Si157": 0.32}}]}, "top": {"iao_charges": {"F252": -0.47, "H253": 0.2, "Si157": 1.13}, "hirshfeld_spins": {"F252": 0.3, "Si157": 0.24, "H253": 0.21, "C144": 0.07}, "localised orbitals over the valence edge of 4H-SiC": [{"eV": 0.38, "spin": "up", "filling": 1.0, "largest_shares": {"H253": 0.32, "F252": 0.21, "C144": 0.12, "Si157": 0.11}}, {"eV": 3.13, "spin": "down", "filling": 0.0, "largest_shares": {"H253": 0.28, "F252": 0.21, "Si157": 0.17, "C144": 0.07}}]}, "end": {"iao_charges": {"F252": -0.53, "H253": 0.0, "Si157": 1.42}, "hirshfeld_spins": {"H253": 0.45, "N156": 0.13}, "localised orbitals over the valence edge of 4H-SiC": [{"eV": -0.07, "spin": "up", "filling": 1.0, "largest_shares": {"H253": 0.32, "N156": 0.21}}, {"eV": 3.01, "spin": "down", "filling": 0.0, "largest_shares": {"H253": 0.43, "N156": 0.09}}]}}, "ends_in_HSE06": {"start": [{"atom": "F252", "bonds_angstrom": {"H253": 0.938}}, {"atom": "H253", "bonds_angstrom": {"F252": 0.938}}, {"atom": "Si157", "bonds_angstrom": {"N148": 1.774, "C144": 1.897, "C158": 1.911}, "bond_angles_degrees": [102.9, 111.2, 115.0]}], "end": [{"atom": "F252", "bonds_angstrom": {"Si157": 1.599}}, {"atom": "H253", "bonds_angstrom": {}}, {"atom": "Si157", "bonds_angstrom": {"F252": 1.599, "N148": 1.757, "C144": 1.886, "C158": 1.89}, "bond_angles_degrees": [100.8, 102.1, 110.4, 111.2, 115.5, 116.4]}]}, "near_atoms_in_HSE06_angstrom": {"start": {"H253": [-0.03, -0.37, 1.53], "F252": [0.89, -0.22, 1.44], "Si157": [0.96, 0.46, -1.32], "O228": [-1.58, -0.88, 1.93], "C144": [0.0, -0.18, -2.82], "O198": [-1.7, -2.27, -0.23], "C158": [0.99, 2.38, -1.29], "N148": [2.55, -0.3, -1.52], "O243": [-1.53, 2.62, -0.02], "Si188": [-1.66, -2.39, 1.35], "N156": [-2.8, -0.17, -1.58], "N160": [0.99, -2.8, -1.49], "O220": [-1.61, 1.68, 2.42], "Si137": [-1.77, 0.46, -2.86], "Si151": [-0.76, 3.08, -1.37], "Si143": [0.06, -2.09, -2.83], "Si147": [2.58, -2.05, -1.26], "O224": [-0.29, -3.07, 1.8], "O194": [1.54, 2.79, 1.58], "Si155": [-2.67, -1.93, -1.46], "Si183": [-2.21, 0.26, 2.89], "O231": [3.28, -0.9, 2.36], "C138": [-1.75, 2.35, -2.81], "O244": [2.33, 1.21, 3.59], "Si125": [0.9, 0.44, -4.38], "O199": [0.21, -1.8, 4.13], "Si139": [1.83, 2.98, -2.88], "Si129": [3.53, 0.42, -2.82], "Si149": [-4.38, 0.57, -1.37]}, "top, those over 0.1 Å from the start": {"H253": [0.0, 0.0, 0.0], "F252": [1.01, 0.05, 0.68], "O231": [3.13, -0.89, 2.35]}, "end, those over 0.1 Å from the start": {"H253": [-1.22, 0.73, -0.81], "F252": [0.58, -0.13, 0.12], "O243": [-1.57, 2.77, 0.01], "O231": [3.03, -0.84, 2.32]}}, "run_times": ["r²SCAN relaxation in our DFT code (251 atoms): 35 s on 16 vCPUs (AMD EPYC).", "r²SCAN single point with a search for lower states in our DFT code, 6 runs (250 to 252 atoms): 76 to 238 s each on 16 vCPUs (AMD EPYC, Intel Xeon, Intel Xeon 6975P-C).", "sketches of the reaction's routes from a model of springs: 3 s on 2 vCPUs (Intel Xeon).", "searches for saddles and their ends with a learned potential, and not DFT (252 atoms): 89 s on one shared H100.", "r²SCAN single point in our DFT code, 2 runs (252 atoms): 48 to 257 s each on 16 vCPUs (AMD EPYC, Intel Xeon).", "r²SCAN relaxation of a reaction's end in our DFT code, 6 runs (250 to 252 atoms): 63 to 119 s each on 16 vCPUs (AMD EPYC, Intel Xeon 6975P-C).", "r²SCAN elastic band in our DFT code (252 atoms): 1,594 s on 16 vCPUs (AMD EPYC).", "HSE06 relaxation in our DFT code (251 atoms): 246 s on 16 vCPUs (AMD EPYC).", "HSE06 single point with a search for lower states in our DFT code, 2 runs (250 to 251 atoms): 25 to 27 s each on one H200.", "HSE06 relaxation of a reaction's end in our DFT code, 3 runs (251 to 252 atoms): 214 to 383 s each on 16 vCPUs (AMD EPYC).", "HSE06 elastic band in our DFT code (252 atoms): 6,980 s on 32 vCPUs (AMD EPYC 9755).", "HSE06 single point with a search for lower states in our DFT code, 4 runs (251 to 252 atoms): 1,038 to 2,007 s each on 16 vCPUs (Intel Xeon).", "HSE06 relaxation of a reaction's end in our DFT code (250 atoms): 17 s on one H200.", "HISS single point with a search for lower states in our DFT code, 4 runs (251 to 252 atoms): 976 to 2,359 s each on 16 vCPUs (Intel Xeon).", "HISS single point with a search for lower states in our DFT code, 2 runs (250 to 251 atoms): 45 s each on one H200.", "RPBE single point with a search for lower states in our DFT code, 6 runs (250 to 252 atoms): 72 to 275 s each on 16 vCPUs (AMD EPYC, AMD EPYC 9755, Intel Xeon, Intel Xeon 6975P-C).", "r²SCAN+rVV10 single point with a search for lower states in our DFT code, 6 runs (250 to 252 atoms): 129 to 402 s each on 16 vCPUs (AMD EPYC, AMD EPYC 9755, Intel Xeon).", "LC-ωPBE single point with a search for lower states in our DFT code, 4 runs (251 to 252 atoms): 2,226 to 5,366 s each on 16 vCPUs (AMD EPYC, Intel Xeon).", "LC-ωPBE single point with a search for lower states in our DFT code, 2 runs (250 to 251 atoms): 67 to 84 s each on one H200.", "r²SCAN displacements of hydrogen in our DFT code, 3 runs (252 atoms): 200 to 371 s each on 16 vCPUs (AMD EPYC, Intel Xeon, Intel Xeon 6975P-C)."]}